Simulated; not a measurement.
{"formula": "Li2FeF5", "space_group": "C2/c", "property": "relaxed structure and formation energy", "method": {"name": "r²SCAN+U (U = 2.5 eV on Fe)", "program": "dft", "known_error": "On oxides and halides with a U in our tests, it missed measured formation enthalpies by 0.03 eV per atom and volumes by 1% on average. Its competing phases and elements may have used any of our builds. Put on one zero, their energies agreed within 0.13 meV per atom in nine of ten, but about one magnetic run in fifty ended in another state."}, "notes": ["A learned potential took the relaxation's first steps, and DFT finished it. No distortion of lower symmetry was looked for, except any that an order of spins or orbitals brings, so the crystal may be unstable against one.", "The hull is built from a list of measured and predicted phases of these elements, in the same method. Most of those were relaxed by a learned potential and then loosely by DFT, which in a few left the potential's cell as it was.", "The energies of the metals with a U, and of O₂, F₂ and Cl₂, each have a shift that is fitted to measured formation enthalpies.", "In our tests on fluorides of Cr and Co, the method favoured the metal's higher valence by about 0.2 eV per metal atom, which bears on the energy above the hull.", "A label such as F1 counts that element's sites, in the structure's order.", "The formation energy is relative to bcc Li, Fe's fitted energy and F₂'s fitted energy.", "The relaxed crystal is itself among the listed phases, one from the Materials Project.", "Its gap is called direct or indirect in the zone of the magnetic cell, which is twice as large as the crystal's primitive cell and folds its bands.", "In our tests on five chlorides and bromides, the gap in r²SCAN with a U was up to 1.5 eV too narrow. We have tested no fluoride, whose gap may be several eV too narrow.", "r²SCAN+U can choose the wrong magnetic order, or give one to a crystal that really has none."], "values": {"formation_energy_eV_per_atom": -2.911, "energy_above_hull_meV_per_atom": 8, "band_gap_eV": 3.63, "gap_is_direct": true, "least_direct_gap_eV": 3.63, "density_g_per_cm3": 3.27, "volume_Å3_per_atom": 10.45, "magnetic_order": "antiferromagnetic", "kind_of_order_is_decided_in_this_method": true, "net_moment_μB_per_formula_unit": 0.0, "dimensions_of_bonding": 3, "is_polar": false, "nearest_neighbours_Å": {"Li–F": 1.87, "Fe–F": 1.91}, "neighbours": {"Li": "6 F at 1.87 to 2.23 Å [LiF₆ octahedron, uneven bonds, angles 76 to 107°]", "Fe": "6 F (2 at 1.91, 2 at 1.92 and 2 at 2.01 Å) [FeF₆ octahedron, angles 85 to 95°]", "F1": "2 Fe at 2.01 Å (126° apart) and 2 Li at 2.22 Å", "F2": "1 Fe at 1.92 Å and 3 Li (1 at 2.01, 1 at 2.11 and 1 at 2.23 Å)", "F3": "2 Li at 1.87 and 1.91 Å and 1 Fe at 1.91 Å"}, "shortest_distances_of_other_pairs_Å": {"Li–Li": 2.83, "Li–Fe": 2.97, "Fe–Fe": 3.57}, "lowest_mixture_of_other_formulas": [{"formula": "Li3FeF6", "space_group": "Pna2_1", "share_of_atoms": 0.625, "formation_energy_eV_per_atom": -2.974, "structure_is_from": "the Materials Project"}, {"formula": "LiFeF4", "space_group": "Pbcn", "share_of_atoms": 0.375, "formation_energy_eV_per_atom": -2.828, "structure_is_from": "our own calculations"}], "energy_above_that_mixture_meV_per_atom": 8}, "structure": {"cell": {"a": 9.975, "b": 5.054, "c": 7.14, "beta": 111.65}, "sites": [["Li", "8f", 0.1362, 0.4818, 0.2304], ["Fe", "4a", 0, 0, 0], ["F", "4e", 0, 0.819, 0.25], ["F", "8f", 0.0821, 0.3247, 0.4508], ["F", "8f", 0.185, 0.1471, 0.1481]], "relaxed_in": "r²SCAN+U (U = 2.5 eV on Fe)", "before_relaxation": {"source": "a calculated one from the Materials Project", "space_group": "C2/c", "cell": {"a": 9.91, "b": 5.014, "c": 7.121, "beta": 111.75}, "sites": [["Li", "8f", 0.1356, 0.4842, 0.2326], ["Fe", "4a", 0, 0, 0], ["F", "4e", 0, 0.8166, 0.25], ["F", "8f", 0.0835, 0.3257, 0.4514], ["F", "8f", 0.1853, 0.1502, 0.1481]]}}, "notes_on_the_results": {"notes": ["Through its 6 F, Li shares a face with 1 Li, edges with 1 Li and 2 Fe, and corners with 4 Li (Li–F–Li 121 to 124°) and 3 Fe. Through its 6 F, Fe shares edges with 4 Li, and corners with 6 Li and 2 Fe (Fe–F–Fe 126°).", "Another structure of this formula, one from the Materials Project in space group P-1, lies 7 meV per atom above the crystal.", "Occupations of the d shells' natural orbitals, out of 1 for each spin, with U = 2.5 eV on Fe: Fe, majority 1.00, 0.99 × 4 and minority 0.22, 0.18, 0.09, 0.08, 0.07."]}, "run_times": {"relaxation_and_ground_state": ["r²SCAN+U single point, 9 runs (16 atoms): from 5 s (45 k-points, spin-polarised, light settings) to 19 s (60 k-points, spin-polarised) on 4 vCPUs, summing to 1.8 min.", "r²SCAN+U single point, 9 runs (spin-polarised): from 5 s (32 atoms, 24 k-points, light settings) to 25 s (32 atoms, 120 k-points) on 16 vCPUs, summing to 75 s.", "r²SCAN+U relaxation (16 atoms, 60 k-points, spin-polarised, 6 steps): 9 s on 16 vCPUs (AMD EPYC).", "r²SCAN+U single point with band energies, 2 runs (32 atoms, 120 k-points, spin-polarised): 26 s (bands at 48 k-points) and 38 s (bands at 88 k-points) on 16 vCPUs.", "Together these used 47 vCPU-minutes."]}}